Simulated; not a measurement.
{"compound": "Ni(C12H28NP2Se)2", "formula": "C24H56N2NiP4Se2", "g_per_mol": 713.3, "ligands_with_charges_guessed_from_their_bond_lengths": {"C12H28NP2Se": "CC(C)P(N=P([Se-])(C(C)C)C(C)C)C(C)C, bound by 1 P and 1 Se"}, "crystal": "The start is a measured structure (at 173 K, Robertson et al., 2008, doi:10.1039/b814065k; COD 7004806). As it's used here, it's in P2_1/c and is made of molecules, with 2 C24H56N2NiP4Se2 in a primitive cell.", "method": "Plane-wave PAW DFT in VASP 6.6.1, at 520 eV, without spin–orbit coupling. rev-vdW-DF2 relaxed the crystal, with its cell and in its starting symmetry unless a mode at Γ proved clearly unstable, and the free molecule. r²SCAN-D4, r²SCAN+rVV10 and, in all but the dearest crystals, PBE0-D4 are single points on those structures. The compound is taken to stay this crystal and to evaporate whole: melting, other crystal forms, the loss of a ligand and decomposition weren't calculated, so a value doesn't show that it can be sublimed. Each molecule is in a cube that keeps it over 9 Å from its images, with a dipole correction. The crystal's k-mesh is 2×2×1 for its energies, in a primitive cell of 8.9×9.2×19.6 Å, and repeats over at least 10.5 Å for its relaxation. PBE0's exact exchange is cut off at 7 Å in both phases. No larger or smaller molecule was tried in the vapour. Every method shares rev-vdW-DF2's harmonic vibrations. The crystal has no thermal expansion or disorder, which overstates the entropy of sublimation and the pressure. The gas is ideal, with one conformer and any mirror image. Above its melting point the real pressure is the liquid's, which is lower. The vibrations come from finite differences, of 0.015 Å in the gas and 0.015 Å in the crystal, in a cell of 356 atoms at one k-point, with Phonopy and no dipole–dipole correction. Imaginary modes count as real, and none as under 8 cm⁻¹. By our own approximation, each group that can turn has a weak further spring, so that its entropy tends to a free rotor's and doesn't grow without limit.", "known_errors": ["In a check against measurements, rev-vdW-DF2 met our marks for enthalpies and temperatures, but missed our mark for changes between like compounds. They're mostly halides, carbonyls, cyclopentadienyls and β-diketonates, with no amide or alkoxide. Some vibrations, single points and gases' shapes were redone after its first scores.", "On 69 measured crystals the enthalpy's mean error was 13% in rev-vdW-DF2, 13% in r²SCAN-D4, 19% in r²SCAN+rVV10 and 11% in PBE0-D4, with biases of +8%, +3%, +17% and +3%. Part of that is the measurements', as two of one compound differ by 13% on average, in the 39 that have several. In rev-vdW-DF2 the change between 92 like pairs was off by 14 kJ/mol (81% of its mean size), with the right sign in 40 of the 53 changes of 10 kJ/mol or more.", "On 29, the kelvins at which a measured pressure is reached were off by 8%, 12%, 8% and 12%, in that order of methods, and the pressures by a mean 1.0, 1.6, 1.0 and 1.7 powers of ten. For the 16 metal-organics, hypothetical packings included, log10 of the calculated pressure over the measured one averaged +1.2, +1.9, +0.1 and +2.4, and 9 M(acac)3's entropies of sublimation were 12 to 20% too high, which r²SCAN+rVV10's high enthalpies offset.", "Hypothetical packings were off by 24% in 25 enthalpies and 15% in 6 temperatures, in rev-vdW-DF2. The worst temperature, ZrBr4's, was off by -44%.", "A second DFT program, our DFT code, repeated 44 early crystals' static energies on the same structures. It differed by a mean 1.5% in r²SCAN+rVV10, but was always lower in rev-vdW-DF2: by 4 to 7% for compounds with carbon, and by up to 18% for halides.", "In small crystals, 680 eV (six tested) or finer grids (five) moved the static energies by 0.6% at most. Another 3 Å on the least vacuum and the mesh's least repeat (eleven) moved them by up to 0.3%, or 2% in SbI3. A larger cell for the vibrations moved six crystals' entropies by up to 1.6%, and their lowest optical modes by up to 7%, but in 39 whose first cell had forces of over 0.04 eV/Å it moved the entropy by up to 6%, and in 17 of those a low mode by 10 to 58%. ", "For a random 30 early molecules of over 35 atoms, a longer search of the gas's shapes, from another seed, gained at most 0.6 kJ/mol (0.3% of the static energy). "], "spin": {"net_unpaired_electrons": "0", "about": "The lowest that was found in r²SCAN, for the molecule in its starting shape. It's held in both phases, with the crystal's molecules parallel.", "others_in_kJ_per_mol_above_it": {"2": 129}}, "sublimation": [{"change": "Ni(C12H28NP2Se)2, crystal → Ni(C12H28NP2Se)2, gas", "static_energy_kJ_per_mol": {"rev-vdW-DF2": 200.8, "r²SCAN-D4": 173.5, "r²SCAN+rVV10": 201.1, "PBE0-D4": 164.7, "range": "36.4 kJ/mol, 20% of their mean size"}, "enthalpy_at_298_K_kJ_per_mol": {"rev-vdW-DF2": 198.0, "r²SCAN-D4": 170.6, "r²SCAN+rVV10": 198.3, "PBE0-D4": 161.9, "range": "36.4 kJ/mol, 20% of their mean size"}, "entropy_at_298_K_and_1_bar_J_per_mol_K": 285, "zero_point_change_kJ_per_mol": -3.9}], "vapour_pressure_over_the_crystal": {"°C": [25, 275, 325, 375], "log10_Pa": {"r²SCAN-D4": [-10.0, 3.5, 4.8, 5.9], "r²SCAN+rVV10": [-14.9], "PBE0-D4": [-8.5, 4.3, 5.6, 6.6]}, "K_at_which_it_is_133_Pa_(1_Torr)": {"rev-vdW-DF2": 587, "r²SCAN-D4": 505, "r²SCAN+rVV10": 588, "PBE0-D4": 478, "range": "110 K, 20% of their mean size"}}, "parts_of_the_first_static_energy_kJ_per_mol": {"parting_the_rigid_molecules_in_rev-vdW-DF2": 207.2, "their_relaxing_in_the_gas_in_rev-vdW-DF2": -6.3, "the_D4_term_of_r²SCAN-D4": 125.7, "the_D4_term_of_PBE0-D4": 196.0}, "in_rev-vdW-DF2": {"mean_bonds_Å": {"measured": {"Ni–Se": 2.305, "Ni–P": 2.239}, "relaxed_crystal": {"Ni–Se": 2.307, "Ni–P": 2.226}, "gas": {"Ni–Se": 2.307, "Ni–P": 2.23}}, "crystal": {"density_g_per_cm3": 1.517, "short_contacts_between_molecules_Å": {"H···H": 2.12, "C···H": 2.8, "C···C": 3.38}, "lowest_optical_modes_at_Γ_cm-1": "15i 26 31 38 39 40 43 44 49 51 52 58", "space_group": "P2_1/c", "hall_symbol": "-P 2ybc", "cell_Å_and_degrees": [8.925, 19.57, 11.086, 90.0, 126.249, 90.0], "fractional_sites": "Se 0.2293 0.9394 0.3400; Ni 0.5000 0.0000 0.5000; P 0.3131 0.8426 0.4751; P 0.5784 0.9339 0.6926; N 0.4829 0.8567 0.6453; C 0.5088 0.8012 0.3615; C 0.4313 0.7100 0.4769; C 0.9365 0.8041 0.2993; C 0.0722 0.8467 0.5586; C 0.9149 0.8861 0.7623; C 0.8549 0.8642 0.9541; C 0.6527 0.0231 0.9287; C 0.3212 0.0123 0.7021; C 0.3659 0.7763 0.3857; C 0.1112 0.8073 0.4609; C 0.8284 0.9143 0.8367; C 0.5072 0.9749 0.8048; H 0.5328 0.7605 0.3059; H 0.6420 0.8132 0.4693; H 0.4614 0.8476 0.2919; H 0.4684 0.6726 0.4240; H 0.3248 0.6865 0.4843; H 0.5556 0.7194 0.5913; H 0.8248 0.7785 0.2967; H 0.9567 0.7758 0.2240; H 0.8890 0.8562 0.2543; H 0.0157 0.8978 0.5116; H 0.1977 0.8528 0.6739; H 0.9667 0.8190 0.5614; H 0.0642 0.8758 0.8471; H 0.9011 0.9219 0.6797; H 0.8473 0.8376 0.7050; H 0.0046 0.8550 0.0402; H 0.7860 0.8153 0.9013; H 0.7976 0.8837 0.0123; H 0.5933 0.0487 0.9803; H 0.6928 0.0631 0.8826; H 0.7799 0.9965 0.0183; H 0.2669 0.0274 0.7656; H 0.3397 0.0589 0.6562; H 0.2154 0.9809 0.6065; H 0.2325 0.7672 0.2752; H 0.1549 0.7547 0.5055; H 0.8955 0.9635 0.8909; H 0.4873 0.9306 0.8561"}, "gas": {"Ni(C12H28NP2Se)2": {"search": "The learned potential OrbMol-v2 relaxed 40 shaken starts, with any groups turned, and no other isomer tried. DFT relaxed the shape that it has in the crystal's start, and the potential's lowest. They ended within 0.3 kJ/mol.", "ligand_atoms_at_bonding_distance": "Ni has 2 P and 2 Se", "dipole_D": 0.0, "symmetry_within_0.3_Å": {"symmetry_number": 1}, "lowest_modes_cm-1": "20 32 35 40 42 51 52 57 74 78 81 81", "structure_Å": "Se -0.372 -1.467 -1.741; Se 0.372 1.467 1.741; Ni 0.000 0.000 0.000; P -2.593 -1.709 -1.483; P 2.593 1.709 1.483; P -2.155 0.562 0.107; P 2.155 -0.562 -0.107; N -3.186 -0.507 -0.623; N 3.186 0.507 0.623; C -2.068 -3.673 0.458; C -4.469 -3.369 -0.285; C -2.697 -2.832 -4.063; C -3.435 -0.426 -3.817; C 2.068 3.673 -0.458; C 4.469 3.369 0.285; C 2.697 2.832 4.063; C 3.435 0.426 3.817; C -2.677 -0.446 2.661; C -4.418 1.094 1.692; C -2.291 3.447 0.126; C -1.582 2.304 -1.997; C 2.677 0.446 -2.661; C 4.418 -1.094 -1.692; C 2.291 -3.447 -0.126; C 1.582 -2.304 1.997; C -2.995 -3.351 -0.716; C -3.382 -1.804 -3.155; C 2.995 3.351 0.716; C 3.382 1.804 3.155; C -2.919 0.790 1.790; C -2.466 2.202 -0.748; C 2.919 -0.790 -1.790; C 2.466 -2.202 0.748; H -2.373 -4.624 0.924; H -2.116 -2.888 1.229; H -1.022 -3.761 0.133; H -4.716 -4.350 0.152; H -5.159 -3.193 -1.124; H -4.656 -2.593 0.471; H -3.223 -2.883 -5.029; H -2.690 -3.845 -3.635; H -1.653 -2.538 -4.260; H -2.421 -0.083 -4.075; H -3.899 0.320 -3.156; H -4.020 -0.484 -4.748; H 2.373 4.624 -0.924; H 2.116 2.888 -1.229; H 1.022 3.761 -0.133; H 4.716 4.350 -0.152; H 5.159 3.193 1.124; H 4.656 2.593 -0.471; H 3.223 2.883 5.029; H 2.690 3.845 3.635; H 1.653 2.538 4.260; H 2.421 0.083 4.075; H 3.899 -0.320 3.156; H 4.020 0.484 4.748; H -3.045 -0.266 3.684; H -1.608 -0.703 2.720; H -3.225 -1.312 2.256; H -4.842 1.224 2.702; H -4.942 0.260 1.200; H -4.632 2.008 1.118; H -2.463 4.350 -0.485; H -1.269 3.504 0.532; H -2.993 3.480 0.971; H -1.884 3.172 -2.607; H -0.527 2.437 -1.706; H -1.637 1.403 -2.622; H 3.045 0.266 -3.684; H 1.608 0.703 -2.720; H 3.225 1.312 -2.256; H 4.842 -1.224 -2.702; H 4.942 -0.260 -1.200; H 4.632 -2.008 -1.118; H 2.463 -4.350 0.485; H 1.269 -3.504 -0.532; H 2.993 -3.480 -0.971; H 1.884 -3.172 2.607; H 0.527 -2.437 1.706; H 1.637 -1.403 2.622; H -2.834 -4.102 -1.510; H -4.416 -2.134 -2.944; H 2.834 4.102 1.510; H 4.416 2.134 2.944; H -2.393 1.650 2.243; H -3.524 2.116 -1.061; H 2.393 -1.650 -2.243; H 3.524 -2.116 1.061"}}}, "run_times": ["r²SCAN single point on a molecule, to choose its spin, in VASP, 2 runs (89 atoms): 157 to 193 s each on 32 vCPUs (AMD EPYC).", "rev-vdW-DF2 relaxation of a crystal and its cell in VASP (178 atoms): 1,501 s on 16 vCPUs (AMD EPYC).", "rev-vdW-DF2 force constants of a crystal by finite differences in VASP, 46 runs (356 atoms): 2,672 to 6,545 s each on 32 vCPUs (AMD EPYC, Intel Xeon).", "phonons and free energies from the force constants, in Phonopy, 2 runs (178 atoms): 6 to 9 s each on 4 vCPUs (AMD EPYC, Intel Xeon).", "single points on a crystal, up to r²SCAN+rVV10, in VASP (178 atoms): 1,226 s on 16 vCPUs (AMD EPYC).", "single points on a crystal, up to PBE0, in VASP (178 atoms): 4,358 s on 32 vCPUs (AMD EPYC).", "rev-vdW-DF2 single point on a molecule in its crystal's shape, in VASP (89 atoms): 203 s on 32 vCPUs (AMD EPYC).", "a search of a molecule's shapes, with the learned potential OrbMol-v2 (89 atoms): 202 s on 8 vCPUs (Intel Xeon).", "rev-vdW-DF2 relaxation of a molecule in VASP, 2 runs (89 atoms): 823 to 828 s each on 32 vCPUs (AMD EPYC, Intel Xeon).", "rev-vdW-DF2 force constants of a molecule by finite differences in VASP, 13 runs (89 atoms): 1,261 to 2,069 s each on 32 vCPUs (AMD EPYC, Intel Xeon).", "single points on a molecule, up to r²SCAN+rVV10, in VASP (89 atoms): 716 s on 32 vCPUs (AMD EPYC).", "single points on a molecule, up to PBE0, in VASP (89 atoms): 1,173 s on 32 vCPUs (AMD EPYC)."]}